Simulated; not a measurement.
{"formula": "CrVW2O8", "space_group": "Cmmm", "property": "dielectric response", "method": {"name": "r²SCAN+U (U = 1 eV on Cr, 1 eV on V and 3 eV on W) finite displacements for the vibrations and the Born charges, by forces and Berry phases, and HSE06 perturbation theory for the electronic permittivity, at 0 K, in its magnetic order", "program": "dft", "known_error": "In our tests of this method on magnetic insulators in which HSE06 gave a value, most of them with a U, the electronic permittivity was typically 5% from the measured one (12 crystals, whose mean errors reached 10%), and the static one typically 7% (15, many measured at room temperature, whose mean errors reached 21%), but no tested crystal had a moment on a 4d or 5d metal."}, "notes": ["Perturbation theory here doesn't take r²SCAN with spin, so the electronic permittivity is HSE06's, on the same structure.", "The indices and the reflectance, at normal incidence, hold well below the gap and above the vibrations, and the polarisability is by Clausius and Mossotti's relation. A single permittivity is a mean over directions, and the single index and the reflectance follow from the mean electronic permittivity. The principal indices are listed lowest first, and the birefringence is their spread.", "Tensors have x along a and y in the plane of a and b, and a Born tensor is that of the atom at its site's listed position, with a row for each direction of the field. An element's sites are numbered in the structure's order.", "The listed frequencies are harmonic, at Γ and transverse, with each degenerate set given once, and a negative one is imaginary. Stability away from Γ wasn't calculated.", "The values leave out spin–orbit coupling.", "The remaining notes are on the crystal's structure and ground state.", "The gap in r²SCAN+U may be too narrow, but a U on Mo or W can also open a gap in a crystal that is really a metal.", "The magnetic orders were compared without spin–orbit coupling, which is strong on W, and can change which is lowest.", "r²SCAN+U can choose the wrong magnetic order, or give one to a crystal that really has none."], "caution": "Some of these results are doubtful; see the notes after them.", "values": {"static_permittivity": null, "electronic_permittivity": 5.86, "ionic_permittivity": null, "refractive_index": 2.42, "principal_refractive_indices": [2.311, 2.433, 2.516], "birefringence": 0.205, "reflectance_below_the_gap": 0.173, "electronic_polarisability_Å3_per_formula_unit": 19.1, "static_permittivity_tensor": null, "electronic_permittivity_tensor": [[6.33, 0, 0], [0, 5.34, 0], [0, 0, 5.92]], "born_charges_e": [{"site": "Cr", "mean": 3.79, "tensor": [[3.93, 0, 0], [0, 4.04, 0], [0, 0, 3.38]]}, {"site": "V", "mean": 4.22, "tensor": [[3.94, 0, 0], [0, 5.09, 0], [0, 0, 3.63]]}, {"site": "W", "mean": 6.74, "tensor": [[8.63, 0, 0], [0, 3.97, 0], [0, 0, 7.63]]}, {"site": "O1", "mean": -2.5, "tensor": [[-1.26, 0, 0], [0, -3.02, 0], [0, 0, -3.22]]}, {"site": "O2", "mean": -2.67, "tensor": [[-1.4, 0, 0], [0, -3.49, 0], [0, 0, -3.13]]}, {"site": "O3", "mean": -2.79, "tensor": [[-4.95, 0, -0.07], [0, -1.01, 0], [0.05, 0, -2.4]]}], "infrared_active_frequencies_cm-1": [120, 194, 252, 278, 293, 301, 341, 361, 373, 376, 451, 537, 547, 558, 591, 627, 771], "permittivity_that_each_adds": null, "other_optical_frequencies_cm-1": [-325, 124, 165, 174, 290, 300, 309, 335, 417, 480, 482, 487, 577, 652, 689, 819], "highest_polar_longitudinal_frequency_cm-1": 832}, "structure": {"cell": {"a": 6.386, "b": 6.486, "c": 6.259}, "sites": [["Cr", "2a", 0, 0, 0], ["V", "2d", 0, 0, 0.5], ["W", "4l", 0, 0.5, 0.2485], ["O", "4i", 0, 0.3052, 0], ["O", "4j", 0, 0.3051, 0.5], ["O", "8o", 0.2013, 0, 0.2466]], "relaxed_in": "r²SCAN+U (U = 1 eV on Cr, 1 eV on V and 3 eV on W)", "starting_structure": "a calculated one, made by putting other elements into a structure from the Materials Project or the Crystallography Open Database and relaxing it with the learned potential PET-OMat"}, "ground_state": {"method": "r²SCAN+U", "program": "dft", "energy_above_hull_meV_per_atom": 0, "magnetic_order": "ferromagnetic"}, "notes_on_the_results": {"notes": ["The static permittivity is too unsure to count as a result. A vibration at Γ is imaginary, at 325i cm⁻¹, so in r²SCAN+U the crystal would distort, unless zero-point motion or heat holds it. The ions' response holds only at a minimum. Moving the atoms along the vibration at 325i cm⁻¹ would lower the space group to C2/m. As calculated, the static permittivity would be 41.4 along a, 12.1 along b and 38.0 along c, with a mean of 30.5.", "The lowest optical vibration's kinetic energy is 85% O and 15% W, and the highest one's 100% O.", "By site, the lowest vibration's kinetic energy is 85% O3 and 15% W.", "Where the gap without exact exchange is narrow or closed, as it is here, HSE06's electronic permittivity can be far off.", "The structure's symmetry forbids piezoelectricity.", "For comparison, the crystal was relaxed again and calculated wholly in PBEsol, with a U of 2.8 eV on Cr, 2.4 eV on V and 6.2 eV on W. Its volume there is 0.3% smaller. Its gap on the k-mesh is then 0.50 eV. That gives a mean electronic permittivity of 7.02 and no firm static one, with the lowest vibration at 139i cm⁻¹. That relaxation, and any run in PBEsol with phonons or Berry phases, count in this record's times, but not in its values.", "The remaining notes are on the crystal's structure and ground state.", "The gap depends on the magnetic order: on the k-points of the final runs in r²SCAN+U, an order with opposed spins at +6.0 meV per Cr or V or W atom has a gap about 0.4 eV wider than the given order's.", "A U works against bonds between atoms of Mo or W, and favours moments in their place. In this crystal, atoms of Mo or W have moments, and their polyhedra share edges or faces. Not all such neighbours really bond. But if these do, their moments, their couplings and the gap may be false, and a form with shorter bonds may be more stable. An oxide may also seem much more stable than it is: of 36 with such moments, the U lowered the energy above the hull in 28, and by over 100 meV per atom in 11."]}, "run_times": {"this_property": ["r²SCAN+U finite-difference Γ-point phonons with their ground state (12 atoms, 300 k-points, spin-polarised): 4.3 min on 16 vCPUs (AMD EPYC).", "r²SCAN+U single point with Berry-phase polarisation, 18 runs (12 atoms, 384 k-points, spin-polarised): 9 to 48 s each on 16 vCPUs (AMD EPYC), summing to 8.1 min.", "HSE06 single point (12 atoms, 72 k-points, spin-polarised): 17 min on 16 vCPUs (AMD EPYC).", "HSE06 DFPT permittivity and Born charges with their ground state (12 atoms, 72 k-points, further k-points of its own for the field's response, spin-polarised): 2.8 min on 32 vCPUs (AMD EPYC).", "PBEsol+U single point, 6 runs (12 atoms, spin-polarised): from 5 s (36 k-points, light settings) to 18 s (288 k-points) on 4 vCPUs (AMD EPYC), summing to 65 s.", "PBEsol+U search for the lowest filling of the orbitals, 2 runs (12 atoms, 32 k-points, spin-polarised, light settings): 5 to 46 s each on 4 vCPUs (AMD EPYC).", "PBEsol+U relaxation (12 atoms, 150 k-points, spin-polarised, 5 steps): 10 s on 16 vCPUs (AMD EPYC).", "PBEsol+U single point with band energies (12 atoms, 300 k-points, bands at 156 k-points, spin-polarised): 15 s on 16 vCPUs (AMD EPYC).", "PBEsol+U single point with band energies, 2 runs (12 atoms, 300 k-points, spin-polarised): 16 s (bands at 11 k-points) and 17 s (bands at 10 k-points) on 4 vCPUs (AMD EPYC).", "PBEsol+U DFPT Γ-point phonons, permittivity and Born charges with their ground state (12 atoms, 300 k-points, 600-point k-mesh for the field's response in a reduced basis, 1,152-point k-mesh for the sum of the electric susceptibility, spin-polarised): 9.8 min on 16 vCPUs (AMD EPYC).", "Together these used 12 vCPU-hours."]}}